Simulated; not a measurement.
{"formula": "LiNbO3", "space_group": "R-3", "property": "point defect", "of": {"defect": "O vacancy"}, "method": {"name": "DD-RSH-CAM supercell at one k-point, with the atoms held where r²SCAN left them after a search in PBEsol, and corrected for its size", "program": "VASP 6.6.1, with our DFT code for the band gap and the permittivities, and pydefect 0.10.1 for the correction", "known_error": "Seven anion vacancies' levels were 0.2 eV from measured ones on average."}, "notes": ["Charges from +2 to −2 were calculated, in a supercell of 80 atoms whose images lie 10.4 Å apart. There, at one mean-value k-point, away from Γ, VASP relaxed eleven defect structures with PBEsol, and then, with r²SCAN, the best at each charge that the defect held. A relaxation stops, often at its first step in the second functional, once it is predicted to gain under 4 meV more in the first or 8 meV in the second, and that gain is counted. One that runs out of steps may have up to 50 meV left. The size correction (after Kumagai and Oba) uses a static permittivity of 11 to 27 by axis.", "The remaining notes are on the crystal's structure and ground state.", "A real form can lie above another if it is made at high pressure or temperature. DFT can also misrank two forms, as r²SCAN puts rutile above anatase, and hcp Co above bcc.", "In a wide-gap oxide of Ti, V, Nb, Ta, Mo or W, the gap in r²SCAN is typically 0 to 15% below the measured edge of absorption, by our tests."], "caution": "Some of these results are doubtful; see the notes after them.", "structure": {"cell": {"a": 5.209, "c": 14.218}, "sites": [["Li", "6c", 0, 0, 0.1432], ["Nb", "6c", 0, 0, 0.3562], ["O", "18f", 0.0289, 0.3173, 0.2556]], "relaxed_in": "r²SCAN", "starting_structure": "a measured one from the Crystallography Open Database"}, "values": {"host_band_gap_eV": 6.84, "stable_charges": [2, 0, -1, -2], "further_charges_may_be_stable": true, "transition_levels": [{"charges": "+2/0", "above_valence_band_eV": 4.92, "below_conduction_band_eV": 1.92}, {"charges": "0/-1", "above_valence_band_eV": 5.59, "below_conduction_band_eV": 1.25}, {"charges": "-1/-2", "above_valence_band_eV": 5.71, "below_conduction_band_eV": 1.13}]}, "ground_state": {"method": "r²SCAN", "program": "our DFT code", "energy_above_hull_meV_per_atom": 31, "magnetic_order": "none"}, "notes_on_the_results": {"notes": ["VASP then ran DD-RSH-CAM on five of the defect's structures and on the perfect cell, with the atoms held. Those are the states that were stable in r²SCAN or might become so, and the hybrid hasn't tested any other charge. The valence-band top is the perfect cell's highest level, moved by r²SCAN's step from its k-point to the true top, and the gap of 6.8 eV is DD-RSH-CAM's by our DFT code. DD-RSH-CAM's share of exact exchange falls from 100% at short range to 24% at long range, which is the inverse of the crystal's electronic permittivity, and is half way between at 0.3 Å. Where a band edge is made of d levels whose shell isn't full, DD-RSH-CAM's gap can be far too wide: by 1 to 3 eV in the monoxides from MnO to NiO (Liu et al., 2020, J. Phys.: Condens. Matter 32, 015502). In our tests it is 0.7 eV too wide in TiO₂, whose shell is empty, and in LiCoO₂, whose cobalt has no moment, it is 6.5 eV where HSE06 gives 4.2.", "As the Fermi level rises through the gap, the defect's charge goes from +2 to 0, then −1, then −2. (+2/0) lies 4.92 eV above the valence-band top and 1.92 eV below the conduction-band bottom. It takes more than one electron at once, but there the charge +1 lies 0.03 eV higher, so near that a negative U isn't shown. (0/−1) lies 5.59 eV above the valence-band top and 1.25 eV below the conduction-band bottom. (−1/−2) lies 5.71 eV above the valence-band top and 1.13 eV below the conduction-band bottom.", "Counting from the valence-band top, the study from r²SCAN's energies, in HSE06's gap of 5.5 eV, has (+2/+1) at 3.81 eV; (+1/0) at 3.94 eV; (0/−1) at 4.68 eV; (−1/−2) at 4.80 eV. That puts (+2/+1) 1.69 eV, (+1/0) 1.55 eV, (0/−1) 0.82 eV and (−1/−2) 0.69 eV below HSE06's conduction-band bottom. Not all of that study's levels are settled.", "At a charge of +2, its 2 nearest Nb (at first 1.88 to 2.13 Å away) move by 0.2 to 0.5 Å outwards, and its 2 nearest Li (at first 2.14 to 2.25 Å away) move about 0.3 Å outwards. At a charge of 0, its 2 nearest Nb (at first 1.88 to 2.13 Å away) move about 0.05 Å outwards, and its 2 nearest Li (at first 2.14 to 2.25 Å away) move by 0.1 to 0.3 Å outwards. At a charge of −1, with one unpaired electron and 55% of the atoms' spin on one Nb, its 2 nearest Nb (at first 1.88 to 2.13 Å away) move about 0.05 Å outwards, and its 2 nearest Li (at first 2.14 to 2.25 Å away) move by 0.1 to 0.3 Å outwards. At a charge of −2, its 2 nearest Nb (at first 1.88 to 2.13 Å away) move by up to 0.2 Å outwards and 0.1 Å inwards, and its 2 nearest Li (at first 2.14 to 2.25 Å away) move by 0.1 to 0.3 Å outwards.", "At a charge of +1, DD-RSH-CAM leaves a force of 0.9 eV/Å, net of any in the perfect cell, on an atom of a localised state that misses being stable by 0.03 eV, so that state might gain up to some tenths of an eV by relaxing.", "The charge −1 is stable by only 0.06 eV, which is within this method's error, so it may not be stable at all. In the study in r²SCAN, the last electron at a charge of −1 and −2 is bound hardly more deeply, if at all, than one that traps itself in the perfect crystal, which gains 0.84 eV with its self-interaction avoided. So it may belong or pass to the host, and those charges may not be stable.", "The remaining notes are on the crystal's structure and ground state.", "The crystal lies 31 meV per atom above another structure of this formula, a measured one (COD 2101175) in space group R3c."]}, "run_times": {"this_property": ["Our DFT code, r²SCAN DFPT permittivity and Born charges with their ground state (10 atoms, 98 k-points, further k-points of its own for the field's response): 5 s on 16 vCPUs (AMD EPYC).", "Our DFT code, RPA@r²SCAN dielectric matrix at one q-point with its ground state (10 atoms, 4 k-points, 1,000 empty bands, 150 eV screening cutoff): 8 s on 16 vCPUs (AMD EPYC).", "Our DFT code, DD-RSH-CAM single point (10 atoms, 4×4×4 k-mesh): 18 s on 16 vCPUs (AMD EPYC).", "Our DFT code, DD-RSH-CAM's screened stand-in single point with band energies (10 atoms, 4×4×4 k-mesh, bands at 3 k-points): 26 s on 16 vCPUs (AMD EPYC).", "Our DFT code, r²SCAN single point (10 atoms, 98 k-points): 4 s on 4 vCPUs (AMD EPYC).", "Our DFT code, HSE06 single point with band energies (10 atoms, 4×4×4 k-mesh, bands at 3 k-points): 20 s on 16 vCPUs (AMD EPYC).", "Our DFT code, r²SCAN single point with band energies (10 atoms, 196 k-points, bands at 4 k-points): 6 s on 4 vCPUs (AMD EPYC).", "Our DFT code, r²SCAN DFPT Γ-point phonons, permittivity and Born charges with their ground state (10 atoms, 98 k-points, further k-points of its own for the field's response): 13 s on 16 vCPUs (AMD EPYC).", "pydefect, finite-size charge corrections, 17 runs: 2 to 3 s each on 4 vCPUs, summing to 38 s.", "Its runs, timed or not, include those on the perfect crystal, and the semilocal search for the defect's structures."]}}